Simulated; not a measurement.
{"formula": "Y2O3", "space_group": "Ia-3", "property": "point defect", "of": {"defect": "S on O's site"}, "method": {"name": "HSE06 supercell at one k-point, with the atoms relaxed from where r²SCAN left them after a search in PBEsol, and corrected for its size, with r²SCAN's changes of energy in a larger supercell of 160 atoms", "program": "VASP 6.6.1, with our DFT code for the band gap and the permittivities, and pydefect 0.10.1 for the correction", "known_error": "This sort of defect wasn't checked systematically, but donors' levels deeper than 0.1 eV were 0.3 eV from measured ones on average, and anion vacancies' 0.5 eV; those tests had no larger supercell and no relaxation in the hybrid."}, "notes": ["The remaining notes are on the crystal's structure and ground state.", "The gap in r²SCAN is typically 20 to 30% too narrow, by our tests."], "caution": "Some of these results are doubtful; see the notes after them.", "structure": {"cell": {"a": 10.61}, "sites": [["Y", "8a", 0, 0, 0], ["Y", "24d", 0.2826, 0, 0.25], ["O", "48e", 0.0983, 0.1408, 0.6299]], "relaxed_in": "r²SCAN", "starting_structure": "a measured one from the Crystallography Open Database"}, "values": {"host_band_gap_eV": 5.65, "stable_charges": null, "transition_levels": [{"charges": "+4/+2", "above_valence_band_eV": 1.04, "below_conduction_band_eV": 4.61}, {"charges": "+2/0", "above_valence_band_eV": 1.74, "below_conduction_band_eV": 3.91}, {"charges": "0/-1", "above_valence_band_eV": null, "below_conduction_band_eV": null}]}, "ground_state": {"method": "r²SCAN", "program": "our DFT code", "energy_above_hull_meV_per_atom": 0, "magnetic_order": "none"}, "notes_on_the_results": {"notes": ["Charges from +4 to −2 were calculated, in a supercell of 80 atoms whose images lie 10.6 Å apart. There, at one mean-value k-point, away from Γ, VASP relaxed 49 defect structures with PBEsol, and then, with r²SCAN, the best at each charge that the defect held. A relaxation stops, often at its first step in the second functional, once it is predicted to gain under 4 meV more in the first or 8 meV in the second, and that gain is counted. One that runs out of steps may have up to 50 meV left. The size correction (after Kumagai and Oba) uses a static permittivity of 12.8.", "VASP then relaxed the perfect cell and eight of the defect's structures in HSE06, on the same lattice. The perfect cell's atoms moved by up to 0.01 Å, which gained 0.01 eV, and the defect's structures were given the same moves beforehand. The valence-band top is the perfect cell's highest level, moved by r²SCAN's step from its k-point to the true top, and the gap of 5.7 eV is HSE06's by our DFT code.", "The study in r²SCAN has these doubts. At a charge of −1, but for the move of the conduction-band bottom to HSE06's, electrons are bound hardly more deeply than in the perfect crystal, if at all, and may lie on the host. So that charge isn't counted. Whether a charge more negative than 0 is stable isn't known, since that turns on an energy that this method can't give. The hybrid started only from its structures, so a level beside a charge of −1 isn't settled here either.", "With r²SCAN, VASP also relaxed the states that are stable or nearly so in a larger supercell, of 160 atoms whose images lie 15.0 Å apart, and corrected them likewise. That changed their energies by +0.17 eV at +4, +0.14 eV at +3, +0.03 eV at +2, −0.03 eV at +1, −0.04 eV at 0, 0.00 eV at −1 and +0.08 eV at −2. HSE06 wasn't run in that cell, and its energies at those charges are given the same changes.", "As the Fermi level rises through the gap, the defect's charge seems to go from +4 to +2, then 0, then −1. (+4/+2) lies 1.04 eV above the valence-band top and 4.61 eV below the conduction-band bottom. It takes more than one electron at once (negative U), and there the charge +3 lies 0.84 eV higher. (+2/0) lies 1.74 eV above the valence-band top and 3.91 eV below the conduction-band bottom. It takes more than one electron at once (negative U), and there the charge +1 lies 0.36 eV higher. (0/−1) isn't settled, and came out 5.24 eV above the valence-band top and 0.41 eV below the conduction-band bottom.", "Counting from the valence-band top, the study from r²SCAN's energies, in the same gap, has (+4/+2) at 0.93 eV; (+2/0) at 1.67 eV; (0/−1) at 5.19 eV. Not all of that study's levels are settled.", "At a charge of 0, it has 4 Y at 2.49 to 2.71 Å and 2 O at 2.91 to 2.99 Å, where O had 4 Y at 2.25 to 2.33 Å and 1 O at 2.93 Å, and lies 0.4 Å off the site. At a charge of −1, with one unpaired electron and 79% of the atoms' spin on four Y, it has 4 Y at 2.49 to 2.71 Å and 2 O at 2.93 to 2.99 Å, where O had 4 Y at 2.25 to 2.33 Å and 1 O at 2.93 Å, and lies 0.4 Å off the site. At a charge of +2, it has 1 O at 1.70 Å, where O had 4 Y at 2.25 to 2.33 Å (of which 4 Y are now 2.55 to 3.71 Å away), and lies 1.3 Å off the site. At a charge of +4, it has 2 O at 1.61 Å, where O had 4 Y at 2.25 to 2.33 Å (of which 4 Y are now 2.83 to 4.71 Å away), and lies 2.2 Å off the site.", "The defect's own relaxation in HSE06 gained 0.06 eV at +4, 0.14 eV at +3, 0.02 eV at +2, 0.02 eV at +1, 0.01 eV at 0, 0.02 eV at −1 and 0.02 eV at −2.", "The following capture's numbers are only for information, and aren't settled, since one of its two states isn't counted as stable. At a charge of +2 the defect can capture an electron from the conduction-band bottom, which frees 3.56 eV. The atoms then move, by 4.1 amu^½ Å in mass-weighted distance, and give 2.17 eV to phonons, so the emission peaks at 1.38 eV. Of that relaxation, 0.35 eV is the correction for the cell's size, mostly for the ions' polarisation beyond it. The motion and its forces are only those within the cell. By the forces that set off that motion, the phonons' mean energy is 55 meV, and so the Huang–Rhys factor is 40. That makes the band 0.81 eV wide at half its height in the cold, and 0.92 eV at 300 K. The two states' parabolas cross 0.22 eV up, which is the classical barrier to capture without light. Any error in HSE06's gap passes into these energies. This capture is at the level (+2/+1), 2.10 eV above the valence-band top and 3.56 eV below the conduction-band bottom. That isn't among the levels above, since the state at a charge of +1 misses being stable by 0.36 eV where it comes nearest. In that state, with one unpaired electron and 81% of the atoms' spin on one O and one S, it has 1 O at 2.38 Å and 3 Y at 2.49 to 2.64 Å, where O had 4 Y at 2.25 to 2.33 Å (of which 1 Y is now 3.10 Å away), and lies 0.8 Å off the site.", "No charge more positive than +4 was calculated, though it may reach one, so a level may be missing. At a charge of +4 it has moved so far that it is really an interstitial beside a vacancy. An electron that might trap itself beside it wasn't sought. Only the nearest neighbours are listed, so longer bonds may be left out.", "HSE06 often makes so wide a gap too narrow, by a few tenths of an eV or, in the widest, by over 2 eV, so levels may lie further from one edge or both than is given, and one just inside the true gap may be missed.", "The remaining notes are on the crystal's structure and ground state.", "Only estimates put some other structures of this formula higher, so one may still be lower. They rest partly on a stored DFT result in ABINIT's r²SCAN, shifted by a fit to the scale of our DFT code's r²SCAN, and partly on structures that a learned potential relaxed, and DFT didn't."]}, "run_times": {"this_property": ["Our DFT code, r²SCAN single point (40 atoms, 3×3×3 k-mesh): 11 s on 4 vCPUs (Intel Xeon 6975P-C).", "Our DFT code, HSE06 single point with band energies (40 atoms, 2×2×2 k-mesh, bands at 2 k-points): 1.7 min on 16 vCPUs (AMD EPYC).", "Our DFT code, r²SCAN single point with band energies (40 atoms, 32 k-points, bands at 4 k-points): 79 s on 4 vCPUs (AMD EPYC 7R43).", "Our DFT code, r²SCAN DFPT Γ-point phonons, permittivity and Born charges with their ground state (40 atoms, 3×3×3 k-mesh, further k-points of its own for the field's response): 6 s on one H100 GPU.", "pydefect, finite-size charge corrections, 75 runs: 2 to 5 s each on 4 vCPUs, summing to 3.0 min.", "Its runs, timed or not, include those on the perfect crystal, and the semilocal search for the defect's structures."]}}